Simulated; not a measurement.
{"formula": "C14H9ClF2O2S", "space_group": "P-1", "property": "relaxed structure and formation energy", "method": {"name": "r²SCAN+rVV10", "program": "dft", "known_error": "On molecular and organic crystals with hydrogen in our tests, none with a Hubbard U, it put 14 formation energies 0.1 eV per atom below their measured enthalpies, and made volumes 5% too small, on average. Its competing phases and elements may have used any of our builds. Put on one zero, their energies agreed within 0.13 meV per atom in nine of ten, but about one magnetic run in fifty ended in another state."}, "notes": ["The hull is built from a list of measured and predicted phases of these elements, in the same method. Most of those were relaxed by a learned potential and then loosely by DFT, which in a few left the potential's cell as it was.", "The formation energy leaves out zero-point energy, which matters with so much hydrogen.", "The cohesive energy is relative to free atoms, and not to free molecules.", "An organic compound can lie far above the hull and still keep, since its bonds change only over high barriers.", "The groups are judged by their atoms' distances, and leave out bonds to metals.", "A label such as C1 counts that element's sites, in the structure's order.", "Our list of phases has no other structure of this formula, so none was compared.", "In a crystal of molecules, the gap in r²SCAN+rVV10 was typically 35 to 45% narrower than by G₀W₀ in our tests."], "structure": {"cell": {"a": 6.825, "b": 7.905, "c": 12.791, "alpha": 98.23, "beta": 93.95, "gamma": 109.53}, "sites": [["C", "2i", 0.0585, 0.0029, 0.3087], ["C", "2i", 0.1209, 0.2572, 0.4621], ["C", "2i", 0.1429, 0.1982, 0.3568], ["C", "2i", 0.1654, 0.8897, 0.299], ["C", "2i", 0.2057, 0.4406, 0.5045], ["C", "2i", 0.2275, 0.0205, 0.9395], ["C", "2i", 0.2345, 0.9102, 0.0137], ["C", "2i", 0.2463, 0.9618, 0.8339], ["C", "2i", 0.2466, 0.33, 0.2988], ["C", "2i", 0.2584, 0.7435, 0.9804], ["C", "2i", 0.2753, 0.7969, 0.8017], ["C", "2i", 0.2814, 0.686, 0.8756], ["C", "2i", 0.3101, 0.571, 0.4468], ["C", "2i", 0.3307, 0.5138, 0.3416], ["H", "2i", 0.0399, 0.1609, 0.5105], ["H", "2i", 0.0878, 0.7478, 0.2626], ["H", "2i", 0.2097, 0.1512, 0.9634], ["H", "2i", 0.2227, 0.9536, 0.0965], ["H", "2i", 0.2921, 0.7555, 0.7195], ["H", "2i", 0.3029, 0.5569, 0.8523], ["H", "2i", 0.3315, 0.9364, 0.3277], ["H", "2i", 0.3763, 0.7137, 0.4836], ["H", "2i", 0.4149, 0.6093, 0.2936], ["O", "2i", 0.2673, 0.2773, 0.7859], ["O", "2i", 0.3222, 0.0465, 0.6472], ["S", "2i", 0.2161, 0.0896, 0.7362], ["Cl", "2i", 0.2633, 0.603, 0.0719], ["F", "2i", 0.187, 0.4933, 0.6073], ["F", "2i", 0.2657, 0.2759, 0.1961]], "relaxed_in": "r²SCAN+rVV10", "before_relaxation": {"source": "a measured one from the Crystallography Open Database", "space_group": "P-1", "cell": {"a": 7.057, "b": 7.913, "c": 13.254, "alpha": 98.05, "beta": 94.34, "gamma": 108.76}, "sites": [["C", "2i", 0.0548, 0.0089, 0.308], ["C", "2i", 0.1261, 0.2653, 0.4546], ["C", "2i", 0.1438, 0.2035, 0.3543], ["C", "2i", 0.1528, 0.8931, 0.2973], ["C", "2i", 0.2145, 0.4447, 0.494], ["C", "2i", 0.2239, 0.0097, 0.9312], ["C", "2i", 0.2351, 0.905, 0.0039], ["C", "2i", 0.2363, 0.9469, 0.8294], ["C", "2i", 0.2491, 0.3299, 0.298], ["C", "2i", 0.258, 0.7401, 0.9757], ["C", "2i", 0.2637, 0.7824, 0.8022], ["C", "2i", 0.2735, 0.6774, 0.8756], ["C", "2i", 0.3176, 0.5682, 0.438], ["C", "2i", 0.3356, 0.5106, 0.3386], ["H", "2i", 0.0547, 0.1854, 0.4946], ["H", "2i", 0.0846, 0.7729, 0.2673], ["H", "2i", 0.2082, 0.1217, 0.9497], ["H", "2i", 0.2272, 0.9458, 0.0722], ["H", "2i", 0.2756, 0.7425, 0.7343], ["H", "2i", 0.2903, 0.5657, 0.8577], ["H", "2i", 0.2903, 0.9312, 0.3198], ["H", "2i", 0.3748, 0.6901, 0.4673], ["H", "2i", 0.4053, 0.5922, 0.299], ["O", "2i", 0.265, 0.2605, 0.7808], ["O", "2i", 0.308, 0.0267, 0.6496], ["S", "2i", 0.2095, 0.0741, 0.7342], ["Cl", "2i", 0.2687, 0.6059, 0.0676], ["F", "2i", 0.1956, 0.5003, 0.5936], ["F", "2i", 0.2653, 0.2713, 0.1991]]}}, "values": {"formation_energy_eV_per_atom": -0.233, "energy_above_hull_meV_per_atom": 309, "cohesive_energy_eV_per_atom": 5.09, "band_gap_eV": 3.46, "gap_is_direct": true, "least_direct_gap_eV": 3.46, "density_g_per_cm3": 1.64, "volume_Å3_per_atom": 11.01, "magnetic_order": "none", "covalent_groups_of_non_metals_per_formula_unit": {"C14H9ClF2O2S": 1}, "dimensions_of_bonding": 0, "is_polar": false, "nearest_neighbours_Å": {"C–H": 1.08, "C–C": 1.33, "C–F": 1.35, "O–S": 1.44, "C–Cl": 1.73}, "neighbours": {"C1 and C8": "2 C at 1.33 to 1.48 Å (122 to 126° apart) and 1 S at 1.76 to 1.79 Å", "C2, C6, C7, C11, C12, C13 and C14": "1 H at 1.08 Å and 2 C at 1.38 to 1.40 Å (C–C–C 118 to 120°)", "C3": "3 C (1 at 1.39, 1 at 1.40 and 1 at 1.48 Å)", "C4": "2 H at 1.08 and 1.09 Å (118° apart) and 1 C at 1.33 Å", "C5 and C9": "1 F at 1.35 Å and 2 C at 1.38 to 1.39 Å", "C10": "2 C at 1.39 Å (122° apart) and 1 Cl at 1.73 Å", "H1, H2, H3, H4, H5, H6, H7, H8 and H9": "1 C at 1.08 to 1.09 Å", "O1 and O2": "1 S at 1.44 to 1.45 Å", "S": "2 O at 1.44 and 1.45 Å (119° apart) and 2 C at 1.76 and 1.79 Å", "Cl": "1 C at 1.73 Å", "F1 and F2": "1 C at 1.35 Å"}, "lowest_mixture_of_other_formulas": [{"formula": "C", "share_of_atoms": 0.466}, {"formula": "(H3O)(HF)F", "space_group": "P2_1/c", "share_of_atoms": 0.241, "formation_energy_eV_per_atom": -1.46, "structure_is_from": "the Materials Project"}, {"formula": "(H3O)Cl", "space_group": "R3m", "share_of_atoms": 0.172, "formation_energy_eV_per_atom": -0.969, "structure_is_from": "the Materials Project"}, {"formula": "CH4", "space_group": "I-43m", "share_of_atoms": 0.086, "formation_energy_eV_per_atom": -0.258, "structure_is_from": "the Materials Project"}, {"formula": "S", "share_of_atoms": 0.035}], "energy_above_that_mixture_meV_per_atom": 309}, "measured": ["Measured at 298 K: a = 7.057 Å, b = 7.913 Å, c = 13.254 Å, α = 98.05°, β = 94.34° and γ = 108.76° (Journal of Organic Chemistry, 2007; COD 4022949). The relaxed volume is 7.2% smaller. In the measured cell, the relaxed fractional coordinates put every atom but H within 0.21 Å of its measured place, and every H within 0.33 Å. A measured place of H is often rough, above all where it was found with X-rays, which hardly see H and put it too near the atom that it is bonded to."], "notes_on_the_results": {"notes": ["DFT reaches this structure both by itself and after a learned potential has taken the relaxation's first steps. No distortion of lower symmetry was looked for, except any that an order of spins or orbitals brings, so the crystal may be unstable against one.", "Its volume ends 7% smaller than in the measured structure from which it began. The calculation leaves out thermal and zero-point expansion.", "The strongest bonds, judged by their lengths, form separate C₁₄H₉O₂SClF₂ groups, and the shortest contact between those is H–O at 2.18 Å. Between atoms other than H it is C–F at 3.07 Å.", "The formation energy is relative to graphite, H₂ molecules, O₂ molecules, orthorhombic S₈, Cl₂ molecules and F₂ molecules.", "No moments survive from a start with parallel spins.", "The band gap is direct, at Γ. The valence bands are as high at the zone-boundary point k = (0, 0, 0.5), to within 0.01 eV. Here k is in the reciprocal axes of the conventional cell."]}, "run_times": {"relaxation_and_ground_state": ["The learned potential PET-MAD, first guess at the structure, which DFT may not use (58 atoms): 38 s on 4 vCPUs (AMD EPYC).", "r²SCAN+rVV10 single point, 2 runs (58 atoms, 18 k-points, spin-polarised): 23 to 29 s each on 16 vCPUs (Intel Xeon).", "r²SCAN+rVV10 relaxation, 3 runs (58 atoms): from 48 s (12 k-points, 13 steps) to 87 s (18 k-points, 17 steps) on 16 vCPUs, summing to 3.2 min.", "r²SCAN+rVV10 single point with band energies, 2 runs (58 atoms, 18 k-points): 18 s (bands at 94 k-points) and 18 s (bands at 37 k-points) on 16 vCPUs.", "Together these used 77 vCPU-minutes."]}}